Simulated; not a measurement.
{"formula": "Sr2GeTe2S2", "space_group": "P2_1/m", "property": "refractive index and optical absorption", "method": {"name": "r²SCAN+rVV10 by independent particles, moved to HSE06's gap, without excitons, local fields, phonons or spin–orbit coupling", "program": "dft", "known_error": "In our tests on 54 crystals with direct gaps over 1.2 eV, it missed the refractive index measured below the gap by 3% on average, while Abbe numbers were about a quarter too high, and absorption near the edge was often only half the measured."}, "notes": ["If p, d or f levels of Te form a band edge, spin–orbit coupling mixes them, which can brighten a weak or forbidden transition, though not one that parity forbids, and can shrink the spread between polarisations.", "The onsets share the error of HSE06's gap. In our tests on 150 semiconductors to which it gave 1 to 4 eV, HSE06 missed the measured gap by 0.3 eV on average, and was up to about 1 eV too narrow in ionic ones.", "Coordinates of k are in the reciprocal axes of the conventional cell.", "The remaining notes are on the crystal's structure and ground state.", "Without spin–orbit coupling, a narrow gap in r²SCAN+rVV10 of a compound of Sb, Te, Hg or Tl can be too wide as well as too narrow."], "caution": "Some of these results are doubtful; see the notes after them.", "structure": {"cell": {"a": 7.213, "b": 6.843, "c": 8.517, "beta": 106.97}, "sites": [["Sr", "2e", 0.2187, 0.25, 0.0581], ["Sr", "2e", 0.19, 0.25, 0.5451], ["Ge", "2e", 0.7713, 0.25, 0.1885], ["Te", "2e", 0.6071, 0.25, 0.417], ["Te", "2e", 0.5932, 0.25, 0.882], ["S", "4f", 0.0176, 0.5025, 0.7599]], "relaxed_in": "r²SCAN+rVV10", "starting_structure": "a guess, made by putting other elements into a known structure and scaling its cell"}, "values": {"refractive_index_at_long_wavelengths": 2.6, "electronic_permittivity": 6.77, "refractive_index_at_589_nm": 3.01, "refractive_index_at_589_nm_by_polarisation": {"along b": 2.65, "perpendicular to the bc plane": 2.74, "along c": 3.55}, "birefringence_at_long_wavelengths": 0.369, "birefringence_at_589_nm": 0.903, "abbe_number": null, "onset_of_direct_absorption_at_1_per_μm_eV": 1.95, "onset_above_band_gap_eV": 0.88, "onset_of_direct_absorption_at_10_per_μm_eV": 2.33, "direct_absorption_at_589_nm_per_μm": 2.0, "efficiency_of_an_ideal_solar_cell_0.5_μm_thick_by_direct_absorption_percent": 14.6}, "ground_state": {"method": "r²SCAN+rVV10", "program": "dft", "energy_above_hull_meV_per_atom": 17, "magnetic_order": "none"}, "notes_on_the_results": {"notes": ["Every transition is moved up by 0.43 eV, which makes the least direct gap 1.39 eV, as in HSE06. The band gap in HSE06 is 1.07 eV, and without phonons nothing is absorbed between the two.", "The transition across r²SCAN+rVV10's least direct gap, at a point near k = (0.14, 0, 0), is weak: its Kane energy 2|p|²/m is 0.12 eV, as a mean over polarisations. The first transition at that point whose mean Kane energy is 1 eV or more lies 0.88 eV higher.", "Direct absorption that is under 1 per μm, but can still matter in a thick piece, begins at the least direct gap of 1.39 eV.", "Some polarisation reaches 1 per μm at 1.53 eV, but from 1.74 to 1.90 eV none does, and only at 2.19 eV do they all. The first polarisation lies along b and the last along b, 0° apart. In between, the strongest absorption falls back to 0.78 per μm, at 1.87 eV.", "Up to 8 eV, the mean ε₂, smoothed, has peaks of 3.7 at 2.6 eV and 9.6 at 6.0 eV.", "Light of 589 nm lies above the direct gap, so the index there is the real part of a complex one, which we haven't tested and which can change fast with the wavelength. The mean index rises by 0.0695 from 656 to 486 nm, for an Abbe number of 29.0, which doesn't count, since the crystal absorbs at or near those wavelengths.", "Sunlight (AM1.5G) offers 45.0 mA/cm² above the band gap of 1.07 eV, of which a film 500 nm thick on a mirror, with no reflection at its front, absorbs 21.1 by direct transitions. With only the radiative loss of a perfect absorber with that gap, a film's efficiency would be 14.6%. With so indirect a gap a real film also absorbs with a phonon's help, as silicon does, and could be far more efficient.", "Spin–orbit coupling, which is left out, narrows the least direct gap by 0.08 eV, and may move the onsets by as much.", "A weaker band lies below the main absorption, and the onset at 1 per μm may be either's."]}, "run_times": {"this_property": ["HSE06 single point with band energies (14 atoms, 40 k-points, bands at 3 k-points): 33 s on 32 vCPUs (AMD EPYC).", "r²SCAN+rVV10 single point with independent-particle optics, 2 runs (14 atoms, 90 k-points): 23 s (1 k-point for the optics, 43 empty bands) and 5.8 min (92 empty bands) on 16 vCPUs (AMD EPYC).", "Together these used 1.9 vCPU-hours."]}}